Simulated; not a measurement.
{"formula": "Li8PbO6", "space_group": "R-3", "property": "point defect", "of": {"defect": "Li on Pb's site"}, "method": {"name": "r²SCAN supercell at one k-point, searched from several starting structures in PBEsol, corrected for its size, and set against HSE06's band edges", "program": "VASP 6.6.1, with our DFT code for the band edges and the permittivity, and pydefect 0.10.1 for the correction", "known_error": "This sort of defect wasn't checked systematically, but donors' levels deeper than 0.1 eV were 0.4 eV from measured ones on average, and anion vacancies' 0.6 eV, and localised holes were up to 0.8 eV too deep; formation energies were 0.5 eV off for Schottky and Frenkel pairs, nearly all in halides, and a like calculation of neutral oxygen vacancies was 0.8 eV off."}, "notes": ["Charges from +3 to −3 were calculated, in a supercell of 90 atoms whose images lie 9.9 Å apart. There, at one mean-value k-point, away from Γ, VASP relaxed 31 defect structures with PBEsol, and then, with r²SCAN, the best at each charge that the defect held. A relaxation stops, often at its first step in the second functional, once it is predicted to gain under 4 meV more in the first or 8 meV in the second, and that gain is counted. One that runs out of steps may have up to 50 meV left. The size correction (after Kumagai and Oba) uses a static permittivity of 11.9 to 12.2 by axis.", "The remaining notes are on the crystal's structure and ground state.", "The gap in r²SCAN is typically 20 to 30% too narrow, by our tests."], "caution": "Some of these results are doubtful; see the notes after them.", "structure": {"cell": {"a": 5.521, "c": 15.626}, "sites": [["Li", "6c", 0, 0, 0.3491], ["Li", "18f", 0.0199, 0.3712, 0.8787], ["Pb", "3a", 0, 0, 0], ["O", "18f", 0.0083, 0.3559, 0.7507]], "relaxed_in": "r²SCAN", "starting_structure": "a measured one from the Crystallography Open Database"}, "values": {"host_band_gap_eV": 4.08, "stable_charges": null, "transition_levels": [{"charges": "-1/-2", "above_valence_band_eV": null, "below_conduction_band_eV": null}, {"charges": "-2/-3", "above_valence_band_eV": 2.67, "below_conduction_band_eV": 1.41, "kind": "hole localised at the defect"}], "formation_energy_with_fermi_level_at_valence_band_top_eV": {"-1": null, "-2": 7.18, "-3": 9.85}, "formation_energy_with_fermi_level_in_mid_gap_eV": 3.09, "growth_for_these_energies": {"favours_the_defect": "most", "chemical_potentials_from_elements_at_0_K_eV": {"Li": -2.42, "Pb": -1.7}, "in_equilibrium_with": ["O₂ gas at 1000 K and 1 bar", "solid Li₂O from the Materials Project"]}, "opposite_growth": {"chemical_potentials_from_elements_at_0_K_eV": {"Li": -2.27, "Pb": -1.09}, "in_equilibrium_with": ["solid Li₂O from the Materials Project", "solid PbO from the Materials Project"], "adds_to_formation_energy_eV": 0.45}, "unpaired_electrons": {"-2": 1, "-3": 0}, "capture_of_a_carrier": {"charge_before": -2, "captures": "electron", "zero_phonon_line_eV": 1.41, "relaxation_energy_eV": 1.1, "mean_phonon_energy_meV": 68, "huang_rhys_factor": 16.1, "classical_barrier_to_nonradiative_capture_eV": 0.02, "emission_peak_if_radiative_eV": null, "emission_width_at_300_K_eV": null}}, "ground_state": {"method": "r²SCAN", "program": "our DFT code", "energy_above_hull_meV_per_atom": 0, "magnetic_order": "none"}, "notes_on_the_results": {"notes": ["Aligned by the mean electrostatic potential, HSE06's valence-band top lies 0.76 eV below r²SCAN's, and its conduction-band bottom 0.23 eV above r²SCAN's, whose gap is 3.10 eV with the supercell's settings. These values leave out spin–orbit coupling, which widens the ground state's gap by 0.02 eV. Unless it is said below, a deep level stays put while those edges move, so its depth changes by that edge's shift.", "The level (−1/−2) isn't given: a further hole may well be held like the one before it, but this method can't show how deeply. At the level (−2/−3) the hole is localised on a single O (one with 7 Li neighbours). Its energy is taken from the orbital that it empties, in the distorted cell with that orbital filled, since r²SCAN would spread it out, and moves with the valence-band top from r²SCAN to HSE06.", "At a charge of −3, it has 6 O at 2.23 to 2.29 Å and 6 Li at 2.51 to 2.58 Å, where Pb had 6 O at 2.19 Å and 2 Li at 2.75 Å. At a charge of 0, with one unpaired electron and 82% of the atoms' spin on two O, it has 5 O at 2.01 to 2.41 Å and 3 Li at 2.33 Å, where Pb had 6 O at 2.19 Å (of which 1 O is now 2.57 Å away), and lies 0.4 Å off the site, and one O atom has moved 1.6 Å off its site, and two O have formed a bond of 1.48 Å. At a charge of +1, it has 4 O at 1.92 to 1.94 Å and 3 Li at 2.23 Å, where Pb had 6 O at 2.19 Å (of which 2 O are now 2.62 Å away), and lies 0.7 Å off the site, and one O atom has moved 1.8 Å off its site, and two O have formed a bond of 1.48 Å. At a charge of −2 the defect has the localised hole. 76% of its orbital is on one O. The O's 7 bonds to Li, of 1.82 to 2.23 Å, lengthen by between 0.04 and 0.44 Å.", "At a charge of −2 the defect can capture an electron from the conduction-band bottom, which frees 1.41 eV. The atoms then move, by 1.8 amu^½ Å in mass-weighted distance, and give 1.10 eV to phonons, so the emission peaks at 0.31 eV. Of that relaxation, 0.42 eV is the correction for the cell's size, mostly for the ions' polarisation beyond it. The motion and its forces are only those within the cell. By the forces that set off that motion, the phonons' mean energy is 68 meV, and so the Huang–Rhys factor is 16. That makes the band 0.65 eV wide at half its height in the cold, and 0.69 eV at 300 K. The two states' parabolas cross 0.02 eV up, which is the classical barrier to capture without light. Any error in HSE06's gap passes into these energies. Stiff modes rule the phonons' mean energy, so the Huang–Rhys factor is a lower bound. By these energies so much of what the capture frees goes to phonons that it would hardly give light, so its peak and width are only for information. The electron is taken from its band's edge, though by this method it first traps itself in this crystal, by 0.67 eV, which would lower the zero-phonon line by as much. In our tests in GaN, this method's emission peaks were 0.15 to 0.9 eV too low.", "The spin isn't settled, since with three unpaired electrons the charge of 0 lies only about 0.11 eV higher than with one.", "These further numbers aren't settled. States at a charge of +3, +2 and −1 aren't counted, since this method can't put a further, loosely held hole on the same footing as the trapped first one. If they are counted, then by r²SCAN's own states, at +3, +2, +1, 0, −1, −2 and −3, without the trapped one, (+3/+2) lies 0.22 eV above the valence-band top, (+2/+1) lies 0.62 eV above the valence-band top, (0/−1) lies 1.48 eV above the valence-band top and (−1/−2) lies 1.70 eV above the valence-band top.", "By this method a hole also traps itself in the perfect crystal, by 0.64 eV, so no more than the rest of its depth binds it to the defect. Whether a charge more positive than −1 is stable isn't known, since that turns on an energy that this method can't give.", "These numbers aren't settled, and are only for information. The charges that came out stable are +1, 0, −2 and −3. With the Fermi level at the valence-band top, the formation energy came out at 3.50 eV at a charge of +1, 4.54 eV at 0 and 6.93 eV or less at −1. A bound isn't a run's energy, but that of the next charge with a weakly bound carrier added. Counted from the valence-band top, the runs put the level (+1/0) at 1.04 eV and the level (0/−2) at 1.32 eV.", "O₂ is taken as no richer than at 1000 K and 1 bar, and all else is at 0 K. With the Fermi level less than 0.80 eV below the conduction-band bottom its energy is below zero, so it would form until it had pushed the Fermi level back.", "The size correction reaches 2.6 eV, so the energy at a charge of −3 is less sure. Each charge's spin was chosen at a k-point that splits degenerate levels, and in PBEsol unless another came close there, so a higher one may be the true one. This Li has no valence electron left to give once the defect's charge is −3, so at +1 the further holes are on the host's atoms. Only the nearest neighbours are listed, so longer bonds may be left out. In such a compound of Pb, HSE06's gap may be too wide as well as too narrow, and the levels' depths err with it. The edges' error also passes into the formation energies of charged states, and of those with a shallow or localised carrier."]}, "run_times": {"this_property": ["Our DFT code, r²SCAN single point (15 atoms, 4×4×4 k-mesh): 6 s on 4 vCPUs (AMD EPYC).", "Our DFT code, HSE06 single point with band energies (15 atoms, 50 k-points, bands at 2 k-points): 29 s on 16 vCPUs (AMD EPYC).", "Our DFT code, r²SCAN single point with band energies (15 atoms, 196 k-points, bands at 4 k-points): 7 s on 4 vCPUs (AMD EPYC).", "Our DFT code, r²SCAN DFPT Γ-point phonons, permittivity and Born charges with their ground state (15 atoms, 4×4×4 k-mesh, further k-points of its own for the field's response): 15 s on 16 vCPUs (AMD EPYC).", "pydefect, finite-size charge corrections, 38 runs: 2 to 7 s each on 4 vCPUs, summing to 1.7 min.", "Its runs, timed or not, include those on the perfect crystal, and any on an element, but not those behind its hull of competing phases."]}}